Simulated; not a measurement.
{"formula": "Er2Fe2Si2C", "space_group": "C2/m", "property": "Bader charges", "method": {"name": "r²SCAN, with Bader's analysis of the density", "program": "our DFT code", "known_error": "In our tests on ten compounds of lanthanides with 4f in the core, our DFT code's charge on the lanthanide was 0.03 to 0.08 e higher than VASP's, and no other element's differed by more."}, "notes": ["A Bader charge is not an oxidation state: in a salt it's usually smaller, and in an alloy it also counts how the atoms share the space.", "Our own script averages the atoms' charges, and gives any maximum of the density on a bond between two like atoms of a non-metal or metalloid to those atoms.", "Electrons between the atoms, as in an electride, count as an atom's unless the density has a maximum there.", "The remaining notes are on the crystal's structure and ground state.", "Er is calculated as trivalent, with its 4f electrons held in the core, so their moment and levels are left out. Its PAW file is pslibrary's, regenerated with an added f projector that was set by agreement with VASP.", "r²SCAN can give a metal moments that are too large, or that the real one lacks, and can choose the wrong order."], "caution": "The crystal's structure or ground state is in some doubt; see the notes after the results.", "values": {"mean_charges_e": {"Er": 1.65, "Fe": -0.17, "Si": -0.74, "C": -1.48}, "mean_basin_volumes_Å3": {"Er": 14.9, "Fe": 13.2, "Si": 18.7, "C": 12.7}}, "structure": {"cell": {"a": 10.488, "b": 3.898, "c": 6.713, "beta": 129.24}, "sites": [["Er", "4i", 0.4414, 0, 0.1746], ["Fe", "4i", 0.202, 0, 0.3046], ["Si", "4i", 0.1572, 0, 0.6046], ["C", "2a", 0, 0, 0]], "relaxed_in": "r²SCAN", "starting_structure": "a calculated one from the Materials Project"}, "ground_state": {"method": "r²SCAN", "program": "our DFT code", "energy_above_hull_meV_per_atom": 0, "magnetic_order_without_4f_moments": "antiferromagnetic"}, "notes_on_the_results": {"notes": ["The remaining notes are on the crystal's structure and ground state.", "In its magnetic order, a distortion shifts atoms by up to 0.01 Å, which is averaged out in the structure that is given."]}, "run_times": {"this_property": ["Our DFT code, r²SCAN single point with Bader charges (14 atoms, 576 k-points, spin-polarised): 89 s on 16 vCPUs (AMD EPYC)."]}}